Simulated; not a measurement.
{"formula": "Na2UPuTe4", "space_group": "P2/m", "property": "plasma frequency and Fermi velocity", "method": {"name": "r²SCAN+rVV10", "program": "The DFT code and BoltzTraP2 26.3.1", "known_error": "In our tests on 28 metals, its plasma frequencies missed the measured ones by 13% in the median and were mostly too high, most of all in the magnets Fe and FeSn, at 1.7 and 2.6 times the measured."}, "notes": ["BoltzTraP2 interpolated the bands from 1664 irreducible k-points. The sums over the Fermi surface are at 300 K, without spin–orbit coupling. The plasma frequency is Drude's, unscreened. All electrons are taken to have one mean free path λ, which isn't calculated. Correlations that make electrons heavier are left out.", "In reality an actinide's 5f bands are much changed by spin–orbit coupling and by correlation, which are left out, so these figures are only a rough guide wherever those bands reach the Fermi level.", "These are the figures of the magnetic order that is given, and can change much with that order.", "The remaining notes are on the crystal's structure and ground state.", "A partly filled 5f shell has several states in r²SCAN, and a calculation can end in one that is up to 0.1 eV per atom above the lowest, with another gap and another ranking of the magnetic orders. In our tests, r²SCAN's volumes for metals with moments on uranium, plutonium or americium ran from 6% too small to 15% too large.", "The ground state's moments on uranium and plutonium are the spins alone, without the orbital moments that spin–orbit coupling brings. The real moments on uranium and plutonium, and their order, may be quite different, and in many such metals they vanish.", "r²SCAN+rVV10 can give a metal moments that are too large, or that the real one lacks, and can choose the wrong order."], "caution": "Some of these results are doubtful; see the notes after them.", "structure": {"cell": {"a": 7.806, "b": 4.493, "c": 7.864, "beta": 109.35}, "sites": [["Na", "1a", 0, 0, 0], ["Na", "1e", 0.5, 0.5, 0], ["U", "1f", 0, 0.5, 0.5], ["Pu", "1g", 0.5, 0, 0.5], ["Te", "2m", 0.246, 0, 0.7418], ["Te", "2n", 0.253, 0.5, 0.259]], "relaxed_in": "r²SCAN+rVV10", "starting_structure": "a calculated one from the Alexandria database"}, "values": {"plasma_frequency_eV": 0.76, "rms_fermi_velocity_1e5_m_per_s": 1.49, "resistivity_times_mean_free_path_1e-16_ohm_m2": 171, "lowest_plasma_frequency_eV": 0.18, "highest_plasma_frequency_eV": 1.27, "resistivity_times_mean_free_path_along_best_axis_1e-16_ohm_m2": 70.9, "resistivity_times_mean_free_path_along_worst_axis_1e-16_ohm_m2": null, "spin_polarisation_of_current_percent": 100}, "ground_state": {"method": "r²SCAN+rVV10", "program": "dft", "energy_above_hull_meV_per_atom": 0, "magnetic_order": "ferromagnetic", "kind_of_order_is_decided_in_this_method": false}, "notes_on_the_results": {"notes": ["The plasma frequency is 1.27 eV along b, 0.31 along a and 0.18 normal to the ab plane, with a root mean square of 0.76.", "The resistivity times λ is 70.9 × 10⁻¹⁶ Ω m² along b, 374 at 3° from a and 1400 at 3° from the normal to the ab plane, with a harmonic mean of 171. A product of over 999 isn't given as a value, since it is only rough, and the k-mesh's noise can make it far too low.", "The mean plasma frequency is 0.76 eV for the majority spin and 0.00 eV for the minority spin, which add in squares. In these sums the two spins have 0.32 and 0.00 states per eV and atom. With one relaxation time, the current's spin polarisation is 100%, in favour of the majority spin.", "A plasma frequency under 0.2 eV may be mostly the k-mesh's noise.", "Its free electrons move almost only along one direction. Such a metal often opens a gap by a Peierls distortion, which needs a larger cell or less symmetry than the relaxation allows.", "In this method it has few carriers, whose number rests on a slight overlap of the bands, so these figures are only rough.", "The remaining notes are on the crystal's structure and ground state.", "The magnetic order is undecided, since the states that were compared may fill their orbitals differently.", "DFT can miss strong correlation in the 5f bands of uranium and plutonium, so the real states at the Fermi level may be quite different."]}, "run_times": {"this_property": ["r²SCAN+rVV10 single point with band energies, 19 runs (8 atoms, 392 k-points, spin-polarised): from 4.9 min (bands at 612 k-points) to 14 min (bands at 241 k-points) on 16 vCPUs, summing to 2.6 h.", "r²SCAN+rVV10 single point with band energies, 8 runs (8 atoms, 392 k-points, spin-polarised): from 4.1 min (bands at 320 k-points) to 9.3 min (bands at 554 k-points) on 32 vCPUs, summing to 56 min.", "BoltzTraP2, band interpolation and Boltzmann transport, 4 runs (8 atoms, 7 bands): from 2 s (88 irreducible k-points) to 12 s (1,664 irreducible k-points) on 4 vCPUs (AMD EPYC), summing to 20 s.", "Together these used 71 vCPU-hours."]}}